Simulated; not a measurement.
{"formula": "Bi2Si2O7", "space_group": "C2/m", "property": "point defect", "of": {"defect": "F on O's site", "site": ["O", "8j", 0.2503, 0.1455, 0.251]}, "method": {"name": "r²SCAN supercell at one k-point, searched from several starting structures in PBEsol, corrected for its size, and set against HSE06's band edges", "program": "VASP 6.6.1, with our DFT code for the band edges and the permittivity, and pydefect 0.10.1 for the correction"}, "notes": ["Charges from +1 to −1 were calculated, in a supercell of 88 atoms whose images lie 10.8 Å apart. There, at one mean-value k-point, away from Γ, VASP relaxed twelve defect structures with PBEsol, and then, with r²SCAN, the best at each charge that the defect held. A relaxation stops, often at its first step in the second functional, once it is predicted to gain under 4 meV more in the first or 8 meV in the second, and that gain is counted. One that runs out of steps may have up to 50 meV left. The size correction (after Kumagai and Oba) uses a static permittivity of 11 to 26 by axis. Of three sites it is on the one that is lowest at a charge of +1, by 0.55 and 1.36 eV in PBEsol. Its other charges were started only there, and on another site its levels may differ.", "Only the nearest neighbours are listed, so longer bonds may be left out. In such a compound of Bi, HSE06's gap may be too wide as well as too narrow, and the levels' depths err with it. The edges' error also passes into the formation energies of charged states, and of those with a shallow or localised carrier.", "The remaining notes are on the crystal's structure and ground state.", "With spin–orbit coupling a gap in r²SCAN is usually too narrow, so it needn't be nearer the real one than the gap without."], "caution": "Some of these results are doubtful; see the notes after them.", "values": {"host_band_gap_eV": 3.48, "stable_charges": [1, 0], "further_charges_may_be_stable": true, "transition_levels": [{"charges": "+1/0", "above_valence_band_eV": 2.55, "below_conduction_band_eV": 0.94, "kind": "electron localised at the defect"}], "formation_energy_with_fermi_level_at_valence_band_top_eV": {"+1": -1.81, "0": 0.74, "-1": 4.42}, "formation_energy_with_fermi_level_in_mid_gap_eV": -0.07, "growth_for_these_energies": {"favours_the_defect": "most", "chemical_potentials_from_elements_at_0_K_eV": {"F": -3.52, "O": -2.37}, "in_equilibrium_with": ["the phases into which the crystal would decompose, in its place", "elemental Bi", "solid SiO₂ from the Materials Project", "solid Bi₄Si₃O₁₂ from the Materials Project", "solid Bi₇O₅F₁₁ from the Materials Project"]}, "unpaired_electrons": {"+1": 0, "0": 1}, "capture_of_a_carrier": {"charge_before": 0, "captures": "hole", "zero_phonon_line_eV": 2.55, "relaxation_energy_eV": 1.6, "mean_phonon_energy_meV": 43, "huang_rhys_factor": 37.4, "classical_barrier_to_nonradiative_capture_eV": 0.14, "emission_peak_if_radiative_eV": 0.95, "emission_width_at_300_K_eV": 0.75}}, "structure": {"cell": {"a": 7.093, "b": 9.271, "c": 4.714, "beta": 99.98}, "sites": [["Bi", "4g", 0, 0.306, 0], ["Si", "4i", 0.2185, 0, 0.4285], ["O", "2c", 0, 0, 0.5], ["O", "4i", 0.3692, 0, 0.7355], ["O", "8j", 0.2503, 0.1455, 0.251]], "relaxed_in": "r²SCAN", "starting_structure": "a calculated one, made by putting other elements into a structure from the Materials Project or the Crystallography Open Database and relaxing it with the learned potential PET-OMat"}, "ground_state": {"method": "r²SCAN", "program": "our DFT code", "energy_above_hull_meV_per_atom": 53, "magnetic_order": "none"}, "notes_on_the_results": {"notes": ["Aligned by the mean electrostatic potential, HSE06's valence-band top lies 0.52 eV below r²SCAN's, and its conduction-band bottom 0.23 eV above r²SCAN's, whose gap is 2.73 eV with the supercell's settings. These values leave out spin–orbit coupling, which narrows the ground state's gap by 0.46 eV. Unless it is said below, a deep level stays put while those edges move, so its depth changes by that edge's shift.", "At the level (+1/0) the electron is localised on a single Bi (one with 5 O neighbours). Its energy is taken from the orbital that it fills, in the distorted cell with that orbital empty, since r²SCAN would spread it out, and moves with the conduction-band bottom from r²SCAN to HSE06. It isn't known whether the defect can turn negative, since no starting structure put a second electron into the first one's distortion.", "At a charge of +1, it has 1 Si at 1.64 Å, where O had 1 Si at 1.62 Å and 1 Bi at 2.34 Å (of which 1 Bi is now 2.79 Å away), and lies 0.6 Å off the site. At a charge of 0 the defect has the localised electron. 70% of its orbital is on one Bi, with 9% on one O nearby. The Bi's 5 bonds to O, of 2.19 to 2.43 Å, lengthen by between 0.00 and 0.48 Å. The Bi moves 0.25 Å relative to those neighbours.", "At a charge of −1 it or the atoms near it can rearrange, but the best such structure that was found misses being stable by 0.20 eV where it comes nearest: it has 1 Si at 1.63 Å, where O had 1 Si at 1.62 Å and 1 Bi at 2.34 Å (of which 1 Bi is now 3.25 Å away), and lies 1.1 Å off the site, and one O atom has moved 1.0 Å away from the defect's site.", "These energies put the crystal 53 meV per atom above its competing phases of other formulas, so it is taken as level with them, which narrows the chemical potentials' range or fixes them.", "At a charge of 0 the defect can capture a hole from the valence-band top, which frees 2.55 eV. The atoms then move, by 7.3 amu^½ Å in mass-weighted distance, and give 1.60 eV to phonons, so the emission peaks at 0.95 eV. Of that relaxation, 0.34 eV is the correction for the cell's size, mostly for the ions' polarisation beyond it. The motion and its forces are only those within the cell. By the forces that set off that motion, the phonons' mean energy is 43 meV, and so the Huang–Rhys factor is 37. That makes the band 0.62 eV wide at half its height in the cold, and 0.75 eV at 300 K. The two states' parabolas cross 0.14 eV up, which is the classical barrier to capture without light. Any error in HSE06's gap passes into these energies. Stiff modes rule the phonons' mean energy, so the Huang–Rhys factor is a lower bound. In our tests in GaN, this method's emission peaks were 0.15 to 0.9 eV too low.", "At a charge of −1 at least one starting structure didn't settle, or rearranged the whole cell, and is left out.", "By this method an electron also traps itself in the perfect crystal, by 0.45 eV, so no more than the rest of its depth binds it to the defect.", "F₂ and O₂ are taken as no richer than at 1000 K and 1 bar, and all else is at 0 K. With the Fermi level less than 1.81 eV above the valence-band top its energy is below zero, so it would form until it had pushed the Fermi level back. No growth is in equilibrium with so unstable a crystal. Its own atoms' chemical potentials are on average 0.05 eV higher than those that are used, and one element's may be many times that, which would shift the formation energies, but not the levels.", "The remaining notes are on the crystal's structure and ground state.", "Without spin–orbit coupling, a wide gap in r²SCAN of an oxide of Bi is typically within about 10% of the measured edge of absorption."], "on_the_method": {"known_error": "Twenty donors' levels were 0.15 eV from measured ones on average, but the seven deeper than 0.1 eV were 0.4 off and the worst 1.4; formation energies were 0.5 eV off for Schottky and Frenkel pairs, nearly all in halides, and a like calculation of neutral oxygen vacancies was 0.8 eV off."}}, "run_times": {"this_property": ["Our DFT code, r²SCAN single point (11 atoms, 75 k-points): 6 s on 4 vCPUs (Intel Xeon 6975P-C).", "Our DFT code, HSE06 single point with band energies (11 atoms, 75 k-points, bands at 2 k-points): 27 s on 16 vCPUs (AMD EPYC).", "Our DFT code, r²SCAN single point with band energies (11 atoms, 128 k-points, bands at 4 k-points): 7 s on 4 vCPUs (Intel Xeon 6975P-C).", "Our DFT code, r²SCAN DFPT Γ-point phonons, permittivity and Born charges with their ground state (11 atoms, 96 k-points, further k-points of its own for the field's response): 25 s on 16 vCPUs (AMD EPYC).", "pydefect, finite-size charge corrections, 16 runs: 2 to 3 s each on 4 vCPUs (Intel Xeon), summing to 33 s.", "Its runs, timed or not, include those on the perfect crystal, and any on an element, but not those behind its hull of competing phases."]}}